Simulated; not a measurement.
{"formula": "CsNaNiH6", "space_group": "P312", "property": "refractive index and optical absorption", "method": {"name": "r²SCAN by independent particles, moved to HSE06's gap, without excitons, local fields, phonons or spin–orbit coupling", "program": "dft", "known_error": "In our tests on 54 crystals with direct gaps over 1.2 eV, it missed the refractive index measured below the gap by 3% on average, while Abbe numbers were about a quarter too high, and absorption near the edge was often only half the measured."}, "notes": ["The onsets share the error of HSE06's gap. In our tests on eight compounds of Cr, Fe, Co or Ni without moments, HSE06's gap was always wider than the measured one, by 0.5 to 2.3 eV, about as much as it lay above plain r²SCAN's.", "The remaining notes are on the crystal's structure and ground state.", "The gap in r²SCAN is typically 20 to 30% too narrow, by our tests."], "structure": {"cell": {"a": 5.268, "c": 5.848}, "sites": [["Cs", "1a", 0, 0, 0], ["Na", "1d", "1/3", "2/3", 0.5], ["Ni", "1f", "2/3", "1/3", 0.5], ["H", "6l", 0.4398, 0.1053, 0.6515]], "relaxed_in": "r²SCAN", "starting_structure": "a calculated one from the Alexandria database"}, "values": {"refractive_index_at_long_wavelengths": 1.71, "electronic_permittivity": 2.92, "refractive_index_at_589_nm": 1.75, "refractive_index_at_589_nm_by_polarisation": {"across c": 1.74, "along c": 1.78}, "birefringence_at_long_wavelengths": 0.03, "birefringence_at_589_nm": 0.034, "abbe_number": 22, "onset_of_direct_absorption_at_1_per_μm_eV": 5.14, "onset_above_band_gap_eV": 0.43, "onset_of_direct_absorption_at_10_per_μm_eV": 5.45, "direct_absorption_at_589_nm_per_μm": 0, "efficiency_of_an_ideal_solar_cell_0.5_μm_thick_by_direct_absorption_percent": 0.0}, "ground_state": {"method": "r²SCAN", "program": "dft", "energy_above_hull_meV_per_atom": 63, "magnetic_order": "none"}, "notes_on_the_results": {"notes": ["Every transition is moved up by 0.97 eV, which makes the least direct gap 5.10 eV, as in HSE06. The band gap in HSE06 is 4.72 eV, and without phonons nothing is absorbed between the two.", "The transition across r²SCAN's least direct gap, at L, is weak: its Kane energy 2|p|²/m is 0.02 eV, as a mean over polarisations (0.00 across c and 0.05 along c). That is summed over the 2 transitions within about 0.03 eV of the lowest. The first transition at that point whose mean Kane energy is 1 eV or more lies 0.55 eV higher.", "The polarisations' onsets lie close together: their spread, from where one reaches 1 per μm to where all do, is 0.03 eV.", "Up to 12 eV, the mean ε₂, smoothed by 0.1 eV, has peaks of 7.8 at 6.3 eV, 1.8 at 7.6 eV, 2.5 at 8.7 eV and 1.3 at 10.9 eV."]}, "run_times": {"this_property": ["HSE06 single point with band energies (9 atoms, 4×4×4 k-mesh, bands at 2 k-points): 15 s on 16 vCPUs (Intel Xeon).", "r²SCAN single point with independent-particle optics (9 atoms, 150 k-points, 75-point k-mesh for the optics, 56 bands, k·p interpolation between the k-points): 40 s on 4 vCPUs (Intel Xeon).", "r²SCAN single point with independent-particle optics (9 atoms, 150 k-points, 1 k-point for the optics, 22 empty bands): 14 s on 4 vCPUs (Intel Xeon).", "Together these used 7.6 vCPU-minutes."]}}